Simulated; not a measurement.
{"material": "amorphous SiO₂/largely crystalline HfO₂ with an oxide layer of 75% Sc and 25% C", "family": "dipole layers between amorphous silica and largely crystalline hafnia", "design": {"dopant": "Sc", "codopant": "C", "share": 25}, "added_cations_1e14_per_cm2": {"C": 1.81, "Sc": 5.44}, "method": "Learned potentials made this structure. NEP89 quenched the two films, and PET-MAD relaxed them, and then, with every mass set to 25 u, melted the middle of the stack at 5000 K, held it at 3200 K for 4.5 ps, cooled it to 1400 K in 9 ps and then to 100 K, and relaxed it. r²SCAN at 500 eV (PAW, Γ point, dipole correction) then relaxed it for up to 12 steps, towards 0.12 eV/Å. Atoms tagged 0 stayed where the potentials put them, and those tagged 2 moved as one body. The undoped stacks' and crystalline oxides' values were calculated beforehand in the DFT code, with the same PAW files. A threshold shift is the vacuum step of a blank, which is the same stack with a layer of HfO₂, less this stack's. In trials with C alone, no chain of bonds joined the silica to the hafnia in 12 of 16 cells. The shift of such a cell is that of two separate faces with the oxide between them, and not of a bonded gate stack. About half of the carbon was free CO₂.", "check_against_measurements": "This method missed its check: for six elements, differences between mean shifts were 0.32 V off, where 0.25 was allowed and predicting no change gives 0.44. That supports a large change's direction, and not its size. The other quantities are unchecked. No measured shift was compared for C. Measured with Sc alone, in other stacks: −0.05 V for a whole film of its oxide, with fixed charge taken out (Adachi et al., ECS Transactions 11(4), 157, 2007).", "limits": "There is no silicon channel, gate metal or fixed charge, and the layer was put at the interface by hand. The potentials have no explicit long-range electrostatics. PET-MAD's energies favour large dipoles more than r²SCAN's do, so it probably exaggerates differences between layers. The slab's free faces can set its gap. The melt's height is fixed by an assumed volume for each oxide, which the added thickness mostly repeats.", "note": "This is one small glass. Its step scatters from glass to glass by 0.6 to 1.2 V, depending on the layer, so only the mean of many is a prediction. A state's shares are as the DFT code divides it among the atoms, and another division would give other shares.", "zero_of_the_shifts": "The blank only adds HfO₂ to HfO₂, which should shift nothing, yet its vacuum step lies 0.26 ± 0.05 V from that of the stack with no layer, for an unknown cause. So the zero of these shifts is unsure by about that much, and those from the blank were mostly more negative than the measured ones. This layer's mean shift is negative from the blank and positive from the stack with no layer, so the calculation doesn't show which way it moves a threshold.", "threshold_shift_of_all_cells_V": {"mean": -0.112, "standard_error": 0.085, "cells": 128, "mean_from_the_stack_with_no_layer": 0.152}, "r2SCAN": {"vacuum_step_hafnia_less_silica_eV": -1.339, "slab_gap_eV": 4.046, "highest_filled_state_shares": {"O": 0.93, "Si": 0.0, "Hf": 0.04, "Sc": 0.03, "C": 0.0}, "lowest_empty_state_shares": {"O": 0.35, "Si": 0.0, "Hf": 0.23, "Sc": 0.41, "C": 0.01}, "threshold_shift_V": 0.194, "largest_force_left_eV_per_angstrom": 0.102, "dopants": {"C": {"effective_coordination_number": 2.44, "oxygen_bond_angstrom": 1.221, "share_of_its_oxygens_on_Si": 0.0, "share_of_its_oxygens_on_Hf": 0.4}, "Sc": {"effective_coordination_number": 4.98, "oxygen_bond_angstrom": 2.071, "share_of_its_oxygens_on_Si": 0.17, "share_of_its_oxygens_on_Hf": 0.78}}, "Si_O_Si_bridges": 46, "oxygens_on_one_Si": 4, "O_O_bonds": 0}, "structure_from_the_learned_potentials": {"cell_angstrom": [10.5, 10.5, 29.0], "elements": "O O O O O O O O O Si O O Si Si O Si Si Si O O O O O O O Si O O O O O Si O O O O O O O O O O Si Si Si O Si O O O Si O O O Si Si O O Si Si Si O Si O Si Si O O Si O Si Si O Hf O O Hf Hf Hf O O Hf Hf O O O O Hf O O O O Hf Hf Hf Hf Hf O O O O Hf Hf O O O Hf O Hf O O O Hf Hf O O Hf O O Hf O Hf O O O Hf Hf O O O O O O Hf O O O O O O O O O O O O O O Sc O O Sc O O Sc O O Sc C Sc O C O O Sc", "tags": "011011101101010001010010001001110010000111001101111111010001000001001111211122121221111211221111112221122222122211212222221212211111221222121111111111111111111111111", "positions_angstrom": [[2.528, 2.356, 7.767], [2.745, 8.104, 10.946], [9.618, 0.088, 10.843], [9.384, 2.866, 5.494], [2.903, 2.002, 12.321], [0.518, 1.357, 12.534], [9.364, 10.059, 13.6], [5.701, 1.542, 8.152], [4.403, 1.958, 10.331], [1.626, 7.465, 9.955], [9.777, 0.232, 5.764], [1.275, 6.011, 10.557], [1.121, 2.605, 8.541], [9.599, 0.592, 12.412], [4.651, 5.591, 5.224], [5.046, 5.304, 8.378], [5.757, 1.38, 6.539], [9.57, 9.337, 9.796], [10.267, 6.33, 7.58], [8.436, 1.767, 12.559], [6.161, 8.542, 7.882], [0.676, 4.146, 8.384], [4.098, 9.4, 9.238], [8.3, 8.687, 6.212], [2.06, 7.514, 8.365], [2.782, 2.344, 6.148], [4.242, 10.262, 11.813], [6.246, 7.569, 5.439], [6.214, 5.723, 7.347], [8.284, 8.484, 10.249], [0.338, 8.409, 10.03], [10.373, 5.48, 11.226], [2.756, 3.814, 5.46], [6.211, 10.37, 6.065], [6.974, 2.024, 10.386], [10.495, 1.789, 7.699], [9.468, 9.701, 8.218], [2.093, 6.323, 6.055], [4.251, 1.66, 5.926], [2.048, 0.111, 10.617], [1.195, 2.404, 10.136], [5.833, 8.231, 10.651], [6.706, 8.83, 6.385], [8.045, 3.649, 6.08], [3.309, 9.592, 10.659], [5.678, 1.797, 12.648], [3.29, 5.213, 6.043], [7.412, 7.626, 12.658], [10.311, 2.311, 15.358], [4.68, 6.675, 9.141], [4.321, 1.391, 11.846], [5.573, 4.042, 9.25], [7.057, 10.204, 11.854], [9.766, 6.727, 12.117], [1.117, 7.121, 7.094], [7.049, 1.33, 11.857], [1.428, 1.684, 5.499], [7.371, 4.934, 5.252], [9.78, 4.975, 8.346], [1.639, 1.493, 11.384], [6.162, 5.963, 5.741], [6.855, 2.518, 6.104], [9.676, 9.382, 6.647], [8.59, 4.231, 7.52], [10.389, 1.69, 6.068], [5.222, 8.209, 9.157], [3.717, 4.89, 7.573], [0.492, 8.458, 6.402], [7.172, 8.642, 11.406], [9.386, 5.208, 9.917], [5.685, 2.439, 9.477], [8.657, 6.767, 13.291], [3.545, 9.117, 23.776], [3.502, 4.331, 18.481], [0.123, 0.372, 20.074], [3.553, 8.022, 19.973], [1.796, 2.716, 23.346], [1.797, 7.965, 23.343], [0.13, 4.408, 18.193], [7.048, 6.676, 23.712], [7.018, 2.833, 19.709], [3.545, 5.301, 22.245], [5.296, 7.964, 23.344], [3.558, 1.768, 15.713], [1.787, 3.014, 17.762], [7.342, 10.432, 16.231], [7.024, 5.577, 20.026], [0.05, 0.051, 22.245], [8.857, 5.612, 18.178], [1.875, 5.554, 18.117], [0.044, 3.867, 23.769], [5.295, 9.431, 21.956], [1.786, 1.68, 19.614], [6.922, 4.432, 18.231], [5.312, 6.999, 19.647], [8.792, 1.612, 16.486], [5.65, 1.45, 16.28], [7.134, 8.106, 19.843], [0.047, 6.677, 23.712], [3.548, 1.427, 23.718], [1.797, 4.18, 21.954], [7.064, 9.537, 18.372], [5.309, 1.684, 19.651], [8.799, 9.435, 21.952], [1.799, 1.454, 21.764], [8.8, 6.706, 21.758], [8.796, 2.714, 23.338], [0.047, 9.118, 23.77], [8.844, 1.856, 19.734], [7.044, 3.865, 23.765], [5.293, 1.452, 21.758], [7.048, 1.425, 23.709], [8.83, 6.994, 19.646], [1.766, 6.994, 19.625], [5.296, 6.703, 21.76], [1.877, 0.433, 18.015], [5.295, 2.715, 23.339], [8.796, 4.184, 21.951], [8.802, 1.455, 21.756], [0.046, 5.3, 22.244], [1.799, 6.702, 21.76], [7.047, 0.049, 22.243], [5.228, 2.988, 17.768], [3.546, 3.868, 23.771], [10.477, 8.11, 19.82], [7.046, 5.3, 22.243], [3.546, 0.05, 22.249], [0.086, 5.567, 20.029], [5.322, 8.426, 18.131], [5.369, 0.436, 18.0], [3.479, 5.509, 20.13], [3.57, 0.327, 20.081], [1.799, 9.429, 21.952], [8.798, 7.967, 23.34], [6.924, 0.274, 20.093], [3.546, 6.675, 23.715], [0.047, 1.426, 23.715], [5.294, 4.182, 21.949], [1.82, 8.395, 18.126], [7.047, 9.116, 23.769], [8.855, 3.061, 17.892], [0.104, 2.916, 19.716], [8.718, 0.512, 18.297], [7.034, 5.116, 16.43], [5.133, 5.53, 18.236], [2.426, 0.041, 14.916], [10.291, 10.467, 16.381], [3.543, 2.842, 19.813], [1.419, 1.377, 16.258], [8.523, 5.274, 13.952], [1.966, 4.189, 14.406], [0.133, 9.568, 18.37], [8.718, 8.36, 17.709], [0.096, 4.292, 12.276], [3.522, 9.424, 18.559], [4.697, 0.051, 14.954], [9.024, 7.525, 14.712], [8.937, 9.366, 15.381], [3.542, 0.555, 15.127], [10.1, 3.989, 14.181], [10.292, 4.862, 16.111], [2.654, 5.114, 14.556], [3.351, 6.015, 14.719], [7.189, 2.446, 15.703], [8.662, 6.009, 16.118]]}, "structure_after_r2SCAN": {"cell_angstrom": [10.5, 10.5, 29.0], "elements": "O O O O O O O O O Si O O Si Si O Si Si Si O O O O O O O Si O O O O O Si O O O O O O O O O O Si Si Si O Si O O O Si O O O Si Si O O Si Si Si O Si O Si Si O O Si O Si Si O Hf O O Hf Hf Hf O O Hf Hf O O O O Hf O O O O Hf Hf Hf Hf Hf O O O O Hf Hf O O O Hf O Hf O O O Hf Hf O O Hf O O Hf O Hf O O O Hf Hf O O O O O O Hf O O O O O O O O O O O O O O Sc O O Sc O O Sc O O Sc C Sc O C O O Sc", "tags": "011011101101010001010010001001110010000111001101111111010001000001001111211122121221111211221111112221122222122211212222221212211111221222121111111111111111111111111", "positions_angstrom": [[2.528, 2.356, 7.767], [2.743, 8.108, 10.939], [9.61, 0.148, 10.765], [9.384, 2.866, 5.494], [2.896, 1.982, 12.304], [0.511, 1.333, 12.51], [9.272, 10.008, 13.446], [5.701, 1.542, 8.152], [4.403, 1.99, 10.315], [1.624, 7.476, 9.946], [9.777, 0.232, 5.764], [1.274, 6.009, 10.5], [1.121, 2.605, 8.541], [9.581, 0.601, 12.343], [4.651, 5.591, 5.224], [5.046, 5.304, 8.378], [5.757, 1.38, 6.539], [9.575, 9.351, 9.785], [10.267, 6.33, 7.58], [8.438, 1.802, 12.525], [6.161, 8.542, 7.882], [0.676, 4.146, 8.384], [4.055, 9.394, 9.186], [8.3, 8.687, 6.212], [2.06, 7.514, 8.365], [2.782, 2.344, 6.148], [4.248, 10.271, 11.749], [6.246, 7.569, 5.439], [6.214, 5.723, 7.347], [8.277, 8.517, 10.23], [0.34, 8.426, 10.035], [10.37, 5.484, 11.147], [2.756, 3.814, 5.46], [6.211, 10.37, 6.065], [6.978, 2.082, 10.374], [10.495, 1.789, 7.699], [9.468, 9.701, 8.218], [2.093, 6.323, 6.055], [4.251, 1.66, 5.926], [2.04, 0.112, 10.585], [1.192, 2.406, 10.132], [5.807, 8.283, 10.612], [6.706, 8.83, 6.385], [8.045, 3.649, 6.08], [3.297, 9.592, 10.622], [5.662, 1.808, 12.637], [3.29, 5.213, 6.043], [7.381, 7.688, 12.598], [10.092, 2.258, 15.084], [4.676, 6.673, 9.141], [4.316, 1.395, 11.814], [5.581, 4.055, 9.245], [7.035, 10.261, 11.79], [9.761, 6.74, 12.004], [1.117, 7.121, 7.094], [7.038, 1.381, 11.833], [1.428, 1.684, 5.499], [7.371, 4.934, 5.252], [9.78, 4.975, 8.346], [1.634, 1.484, 11.366], [6.162, 5.963, 5.741], [6.855, 2.518, 6.104], [9.676, 9.382, 6.647], [8.59, 4.231, 7.52], [10.389, 1.69, 6.068], [5.191, 8.214, 9.128], [3.717, 4.89, 7.573], [0.492, 8.458, 6.402], [7.145, 8.703, 11.353], [9.345, 5.217, 9.886], [5.685, 2.458, 9.463], [8.618, 6.765, 13.128], [3.29, 9.072, 23.408], [3.256, 4.27, 18.121], [-0.126, 0.32, 19.708], [3.298, 7.978, 19.601], [1.541, 2.671, 22.977], [1.541, 7.92, 22.975], [-0.106, 4.337, 17.883], [6.792, 6.631, 23.344], [6.768, 2.769, 19.338], [3.29, 5.256, 21.877], [5.041, 7.92, 22.976], [3.318, 1.664, 15.367], [1.539, 2.935, 17.434], [7.092, 10.391, 15.876], [6.753, 5.527, 19.665], [-0.206, 0.007, 21.877], [8.605, 5.52, 17.876], [1.633, 5.491, 17.766], [-0.212, 3.822, 23.401], [5.039, 9.387, 21.588], [1.555, 1.626, 19.264], [6.647, 4.373, 17.866], [5.052, 6.946, 19.279], [8.549, 1.565, 16.15], [5.413, 1.376, 15.905], [6.889, 8.055, 19.468], [-0.208, 6.632, 23.344], [3.292, 1.382, 23.35], [1.541, 4.136, 21.586], [6.794, 9.483, 18.011], [5.053, 1.627, 19.288], [8.543, 9.391, 21.584], [1.543, 1.409, 21.396], [8.544, 6.662, 21.39], [8.541, 2.669, 22.97], [-0.208, 9.074, 23.402], [8.596, 1.796, 19.374], [6.788, 3.82, 23.397], [5.037, 1.408, 21.39], [6.792, 1.381, 23.341], [8.572, 6.935, 19.302], [1.522, 6.938, 19.26], [5.041, 6.659, 21.392], [1.659, 0.361, 17.68], [5.039, 2.67, 22.971], [8.54, 4.139, 21.582], [8.546, 1.411, 21.388], [-0.21, 5.256, 21.875], [1.543, 6.658, 21.392], [6.791, 0.004, 21.875], [4.968, 2.928, 17.405], [3.291, 3.823, 23.403], [10.212, 8.053, 19.45], [6.79, 5.256, 21.875], [3.291, 0.005, 21.881], [-0.153, 5.518, 19.683], [5.067, 8.365, 17.767], [5.13, 0.381, 17.63], [3.233, 5.466, 19.762], [3.329, 0.276, 19.713], [1.544, 9.384, 21.584], [8.542, 7.922, 22.972], [6.652, 0.209, 19.733], [3.29, 6.631, 23.347], [-0.209, 1.381, 23.347], [5.038, 4.137, 21.581], [1.566, 8.325, 17.762], [6.791, 9.072, 23.401], [8.64, 2.992, 17.554], [-0.137, 2.854, 19.394], [8.435, 0.445, 17.951], [6.797, 5.105, 16.095], [4.874, 5.475, 17.872], [2.184, -0.106, 14.657], [10.069, 10.437, 16.113], [3.3, 2.798, 19.466], [1.2, 1.309, 15.937], [8.36, 5.267, 13.705], [1.859, 4.225, 14.318], [-0.09, 9.521, 18.033], [8.452, 8.29, 17.288], [0.077, 4.271, 12.153], [3.268, 9.369, 18.176], [4.455, -0.069, 14.638], [9.075, 7.457, 14.538], [8.732, 9.271, 15.193], [3.298, 0.43, 14.818], [9.916, 3.953, 13.977], [10.069, 4.81, 15.848], [2.56, 5.151, 14.45], [3.272, 6.044, 14.596], [6.951, 2.422, 15.4], [8.451, 5.99, 15.867]]}, "run_times": ["melt and quench of 2 cells with the learned potential PET-MAD, 64 runs (165 atoms): 2,082 to 5,912 s each on 4 vCPUs (AMD EPYC, Intel Xeon).", "r²SCAN relaxation, 128 runs (165 atoms): 123 to 1,053 s each on 16 vCPUs (AMD EPYC, Intel Xeon).", "HSE06 single point, 4 runs (165 atoms): 531 to 640 s each on 16 vCPUs (AMD EPYC, Intel Xeon)."]}